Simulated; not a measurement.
{"formula": "ZnInGaO4", "space_group": "Cmcm", "property": "relaxed structure and formation energy", "method": {"name": "r²SCAN", "program": "dft", "known_error": "On oxides and halides in our tests, it missed measured formation enthalpies by 0.07 eV per atom and volumes by 1% on average. Its competing phases and elements may have used one too. Put on one zero, their energies agreed within 0.13 meV per atom in nine of ten, but about one magnetic run in fifty ended in another state."}, "notes": ["A learned potential took the relaxation's first steps, and DFT finished it. No distortion of lower symmetry was looked for, except any that an order of spins or orbitals brings, so the crystal may be unstable against one.", "The hull is built from a list of measured and predicted phases of these elements, in the same method. Most of those were relaxed by a learned potential and then loosely by DFT, which in a few left the potential's cell as it was.", "A label such as O1 counts that element's sites, in the structure's order.", "The formation energy is relative to hcp Zn, tetragonal In, α-Ga and O₂ molecules.", "The gap of an oxide of Zn, Cd, In or tetravalent Sn in r²SCAN is often half the real one."], "values": {"formation_energy_eV_per_atom": -1.839, "energy_above_hull_meV_per_atom": 62, "cohesive_energy_eV_per_atom": 4.42, "band_gap_eV": 1.59, "gap_is_direct": false, "least_direct_gap_eV": 1.66, "density_g_per_cm3": 6.25, "volume_Å3_per_atom": 11.91, "magnetic_order": "none", "dimensions_of_bonding": 3, "is_polar": false, "nearest_neighbours_Å": {"Ga–O": 1.82, "Zn–O": 1.91, "In–O": 2.12}, "neighbours": {"Zn": "4 O (2 at 1.91 and 2 at 2.06 Å) [ZnO₄, with angles of 84, 111 and 123°]", "In": "6 O (2 at 2.12 and 4 at 2.21 Å) [InO₆ octahedron, angles 87 to 93°]", "Ga": "4 O (2 at 1.82 and 2 at 1.90 Å) [GaO₄ tetrahedron, angles 94 to 115°]", "O1": "1 Ga at 1.82 Å, 1 Zn at 1.91 Å and 1 In at 2.12 Å", "O2": "1 Ga at 1.90 Å, 1 Zn at 2.06 Å and 2 In at 2.21 Å"}, "shortest_distances_of_other_pairs_Å": {"Zn–Ga": 2.83, "In–In": 3.21, "Zn–In": 3.43, "In–Ga": 3.49}, "lowest_mixture_of_other_formulas": [{"formula": "ZnGa2O4", "space_group": "Fd-3m", "share_of_atoms": 0.5, "formation_energy_eV_per_atom": -2.012, "structure_is_from": "the Materials Project"}, {"formula": "In2O3", "space_group": "Ia-3", "share_of_atoms": 0.357, "formation_energy_eV_per_atom": -1.851, "structure_is_from": "the Materials Project"}, {"formula": "ZnO", "space_group": "P6_3mc", "share_of_atoms": 0.143, "formation_energy_eV_per_atom": -1.636, "structure_is_from": "the Materials Project"}], "energy_above_that_mixture_meV_per_atom": 62}, "measured": ["Measured on InGaZnO4 (R-3m): band gap 3.5 eV (single crystal).", "Measured on InGaZnO4 (R-3m): band gap 3.27 eV (powder, optical gap).", "Measured on InGaZnO4 (R-3m): density 6.1 g/cm³ (single crystal, epitaxial film, X-ray reflectivity).", "Measured on InGaZnO4 (amorphous): density 5.9 g/cm³ (film, X-ray reflectivity)."], "structure": {"cell": {"a": 5.797, "b": 8.96, "c": 6.419}, "sites": [["Zn", "4c", 0, 0.3383, 0.25], ["In", "4a", 0, 0, 0], ["Ga", "4c", 0, 0.6536, 0.25], ["O", "8f", 0, 0.2367, 0.5119], ["O", "8g", 0.2389, 0.5086, 0.25]], "relaxed_in": "r²SCAN", "before_relaxation": {"source": "a calculated one from the Alexandria database", "space_group": "Cmcm", "cell": {"a": 5.877, "b": 9.094, "c": 6.506}, "sites": [["Zn", "4c", 0, 0.3386, 0.25], ["In", "4a", 0, 0, 0], ["Ga", "4c", 0, 0.6544, 0.25], ["O", "8f", 0, 0.2364, 0.5122], ["O", "8g", 0.2387, 0.509, 0.25]]}}, "notes_on_the_results": {"notes": ["Through its 4 O, Zn shares an edge with 1 Ga, and corners with 6 In and 2 Ga. Through its 6 O, In shares edges with 2 In, and corners with 6 Zn and 6 Ga. Through its 4 O, Ga shares an edge with 1 Zn, and corners with 2 Zn and 6 In.", "Another structure of this formula, one from the Materials Project in space group R3m, lies 40 meV per atom below the crystal. That structure has a formation energy of −1.878 eV per atom and 11.6 Å³ per atom, and is listed with 7 atoms in its primitive cell. On its own mesh of k-points, that structure's gap is 1.8 eV in r²SCAN.", "No moments survive from a start with parallel spins.", "The band gap is indirect, from the zone-boundary point k = (0, 1, 0) to Γ. The least direct gap lies at Γ. Here k is in the reciprocal axes of the conventional cell."]}, "run_times": {"relaxation_and_ground_state": ["The learned potential PET-MAD, first guess at the structure, which DFT may not use (14 atoms): 11 s on 4 vCPUs (AMD EPYC).", "r²SCAN single point, 2 runs (14 atoms): 11 s (60 k-points, spin-polarised) and 12 s (240 k-points) on 4 vCPUs (AMD EPYC).", "r²SCAN relaxation (14 atoms, 60 k-points, 5 steps): 12 s on 4 vCPUs (AMD EPYC).", "r²SCAN single point with band energies (14 atoms, 60 k-points, bands at 91 k-points): 7 s on 16 vCPUs (AMD EPYC).", "r²SCAN single point with band energies (14 atoms, 60 k-points, bands at 8 k-points): 8 s on 4 vCPUs (AMD EPYC).", "Together these used 5.5 vCPU-minutes."]}}